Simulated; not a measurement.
{"formula": "Li4BeF6", "space_group": "Cc", "property": "electric field gradients and quadrupole couplings", "method": {"name": "r²SCAN", "program": "dft", "known_error": "In our tests on 74 crystals, 83 quadrupole couplings of various elements lay typically 10% from the measured ones, and within 25% four times in five, though small ones can be far off."}, "notes": ["The gradients are for atoms at rest. Vzz is the tensor's principal value of largest size. A coupling is the size of eQVzz/h, for the isotope's tabulated quadrupole moment Q (Stone, IAEA, INDC(NDS)-0833, 2021). A site's number counts its element's sites in the structure's order.", "The remaining notes are on the crystal's structure and ground state.", "The gap of a halide in r²SCAN is typically 25 to 35% too narrow, by our tests."], "caution": "Some of these results are doubtful; see the notes after them.", "structure": {"cell": {"a": 9.331, "b": 5.343, "c": 9.378, "beta": 110.71}, "sites": [["Li", "4a", 0, 0.0917, 0], ["Li", "4a", 0.1371, 0.28, 0.3401], ["Li", "4a", 0.3172, 0.3932, 0.681], ["Li", "4a", 0.3444, 0.1094, 0.9914], ["Be", "4a", 0.0717, 0.2297, 0.7486], ["F", "4a", 0.1272, 0.4684, 0.6925], ["F", "4a", 0.1332, 0.0105, 0.1997], ["F", "4a", 0.1356, 0.2385, 0.9234], ["F", "4a", 0.3244, 0.2405, 0.503], ["F", "4a", 0.397, 0.2836, 0.1782], ["F", "4a", 0.4502, 0.2907, 0.8792]], "relaxed_in": "r²SCAN", "starting_structure": "a calculated one from the Alexandria database"}, "values": {"sites": {"Li1": {"Vzz_1e21_V_per_m2": 0.097, "asymmetry": 0.79, "Vzz_axis": "at 43° to its shortest bond (to F)", "isotope": "7Li", "quadrupole_coupling_size_MHz": 0.094, "highest_NQR_line_MHz": 0.052}, "Li2": {"Vzz_1e21_V_per_m2": 0.117, "asymmetry": 0.23, "Vzz_axis": "at 86° to its shortest bond (to F)", "isotope": "7Li", "quadrupole_coupling_size_MHz": 0.113, "highest_NQR_line_MHz": 0.057}, "Li3": {"Vzz_1e21_V_per_m2": 0.094, "asymmetry": 0.84, "Vzz_axis": "at 50° to its shortest bond (to F)", "isotope": "7Li", "quadrupole_coupling_size_MHz": 0.091, "highest_NQR_line_MHz": 0.05}, "Li4": {"Vzz_1e21_V_per_m2": 0.133, "asymmetry": 0.57, "Vzz_axis": "at 52° to its shortest bond (to F)", "isotope": "7Li", "quadrupole_coupling_size_MHz": 0.128, "highest_NQR_line_MHz": 0.067}, "Be": {"Vzz_1e21_V_per_m2": 0.083, "asymmetry": 0.65, "isotope": "9Be", "quadrupole_coupling_size_MHz": 0.106, "highest_NQR_line_MHz": 0.057}, "F1": {"Vzz_1e21_V_per_m2": 3.88, "asymmetry": 0.55}, "F2": {"Vzz_1e21_V_per_m2": 3.89, "asymmetry": 0.42}, "F3": {"Vzz_1e21_V_per_m2": 3.84, "asymmetry": 0.55}, "F4": {"Vzz_1e21_V_per_m2": -0.79, "asymmetry": 0.95}, "F5": {"Vzz_1e21_V_per_m2": 4.12, "asymmetry": 0.58}, "F6": {"Vzz_1e21_V_per_m2": 1.0, "asymmetry": 0.76}}}, "ground_state": {"method": "r²SCAN", "program": "dft", "energy_above_hull_meV_per_atom": 46, "magnetic_order": "none"}, "notes_on_the_results": {"notes": ["Where the asymmetry is near 1, Vzz's sign and axis say little."]}, "run_times": {"this_property": ["r²SCAN single point with electric field gradients (22 atoms, 192 k-points): 13 s on 16 vCPUs (Intel Xeon)."]}}